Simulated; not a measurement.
{"material": "amorphous Hf₇₉Ba₁₂Al₉ oxide", "family": "amorphous high-κ oxides", "design": {"base": "Hf", "second": "Ba", "second_percent": 12, "third": "Al", "third_percent": 9, "fourth": null, "fourth_percent": 0, "nitrogen": 0}, "nominal_atomic_percent": {"Al": 3.17, "Ba": 4.23, "Hf": 27.87, "O": 64.73}, "method": "One cell of this glass, which learned potentials quenched from the melt and DFT then relaxed. One cell's values scatter about the glass's. Springs kept the hot anions from pairing. So fast a quench leaves more disorder than a real glass has, and the composition may really crystallise or unmix. VASP then calculated the cells in r²SCAN+rVV10 at one k-point, without spin. A cell counts as relaxed if no force is over 0.15 eV/Å. A learned potential proposes how the ions follow a strain or a field, and directions in which it slides are pinned. That can leave one cell's modulus a fifth too high. The moduli are Voigt's averages, an upper bound. Neighbours are counted within 1.32 times the cation's usual distance to its three nearest anions, and their means are over the cations. The mean bond length averages each kind of bond's median. The formation energy is from the elements' crystals and molecules, whose runs had their own cutoff and k-meshes, with no correction. The electrons' responses are plain r²SCAN's. The spectrum is of independent electrons on a finer mesh, with the empty bands raised by HSE06's shift. Tauc's line is fitted where α is 30,000 to 200,000 per cm, and no gap is given where it ends well below the cells' lowest transitions. The index is at 633 nm, from ε∞ in a finite field, with that spectrum's dispersion.", "check_against_measurements": {"summary": "Against measurements on dense films and bulk glasses of oxides and oxynitrides, this method's mean error, and its root-mean-square error in a change, were: density 1% low and 5% (45 cases); Young's modulus 18% low and 21% (29 cases); index 1% high and 3% (34 cases); dielectric constant κ 3% low and 37% (76 cases); Tauc gap 13% low and 23% (31 cases, and 1 with no value). Over amorphous materials of all sorts, they were 1% high and 2% for 50 bond lengths, and 1% high and 13% for 53 coordination numbers. No formation energy or thermal conductivity was compared.", "properties": {"density": {"bar": "met", "least_change_taken_as_resolved": "12%"}, "Young's modulus": {"bar": "missed, with an error in a change of 21% (23% among films), against a bar of 11% and 64% for predicting no change", "least_change_taken_as_resolved": "26%"}, "refractive index": {"bar": "missed, with an error in a change of 4.1% among films, against a bar of 3.5% and 19% for predicting no change", "least_change_taken_as_resolved": "7%"}, "dielectric constant κ": {"bar": "missed, with an error in a change of 37% (45% among films), against a bar of 15% and 90% for predicting no change", "least_change_taken_as_resolved": "57%"}, "Tauc gap": {"bar": "missed, with an error in a change of 23%, against a bar of 9% and 39% for predicting no change", "least_change_taken_as_resolved": "26%"}, "mean bond length": {"bar": "missed, with an error in a change of 2.7% among films, against a bar of 2% and 22% for predicting no change", "least_change_taken_as_resolved": "4%"}, "mean coordination number": {"bar": "missed, with an error in a change of 13% (15% among films), against a bar of 10% and 69% for predicting no change", "least_change_taken_as_resolved": "17%"}}}, "atoms_in_the_cell": {"Al": 2, "Ba": 5, "Hf": 28, "O": 64}, "density_g_per_cm3": 8.208, "youngs_modulus_gpa": 113.23, "mean_coordination": 6.257, "mean_bond_length_angstrom": 2.213, "formation_energy_ev_per_atom": -3.651, "static_dielectric_constant": 16.397, "refractive_index": 1.986, "tauc_gap_ev": 5.528, "bulk_modulus_gpa": 100.16, "shear_modulus_gpa": 43.166, "electronic_dielectric_constant": 3.841, "hse06_gap_between_levels_at_gamma_ev": 5.559, "failures": [], "structure_from_the_learned_potential": {"cubic_cell_side_angstrom": 11.124, "positions_angstrom": {"Al": [[7.75, 9.849, 4.372], [3.245, 10.8, 0.987]], "Ba": [[5.665, 8.756, 2.09], [2.229, 10.491, 7.896], [2.436, 3.391, 1.459], [5.447, 1.775, 2.989], [5.294, 7.101, 5.986]], "Hf": [[5.124, 1.766, 10.158], [11.108, 6.546, 0.823], [2.42, 4.443, 5.529], [7.539, 10.799, 10.284], [5.471, 10.558, 6.256], [2.515, 6.74, 3.401], [0.258, 1.502, 4.107], [10.772, 1.492, 9.859], [10.689, 5.312, 4.051], [10.488, 8.856, 4.065], [2.451, 10.353, 4.004], [5.451, 2.876, 6.651], [10.334, 8.86, 8.891], [2.338, 3.008, 8.635], [8.224, 6.691, 2.607], [11.11, 9.991, 0.722], [1.911, 6.261, 8.246], [7.934, 3.333, 8.903], [7.586, 4.7, 5.089], [7.848, 6.89, 10.322], [5.103, 8.717, 9.555], [9.413, 3.686, 1.37], [8.654, 0.683, 2.051], [9.531, 6.27, 7.055], [10.571, 3.133, 6.947], [2.693, 7.454, 11.078], [5.125, 5.098, 10.011], [9.253, 0.022, 6.923]], "O": [[1.093, 4.404, 7.461], [9.257, 5.681, 0.599], [6.164, 9.38, 4.877], [3.865, 10.489, 2.604], [4.947, 9.259, 7.688], [0.193, 7.269, 7.808], [1.112, 6.333, 10.244], [7.496, 3.233, 6.856], [0.351, 10.455, 9.857], [1.537, 11.068, 1.227], [7.287, 4.914, 10.024], [1.273, 2.561, 10.344], [0.043, 4.652, 2.06], [3.709, 9.324, 0.018], [7.849, 2.518, 1.805], [2.091, 6.192, 1.527], [3.054, 6.041, 6.621], [7.267, 0.032, 6.86], [3.215, 4.77, 3.768], [7.62, 6.018, 6.538], [0.658, 3.404, 4.939], [9.941, 8.185, 10.928], [9.664, 4.549, 5.663], [9.567, 4.501, 8.172], [10.878, 9.978, 7.328], [5.157, 1.28, 5.598], [0.811, 1.814, 7.93], [8.841, 7.439, 8.569], [3.05, 7.792, 9.056], [9.58, 0.342, 0.11], [9.623, 3.011, 10.616], [3.424, 3.215, 6.767], [7.135, 10.926, 1.104], [5.969, 6.878, 9.141], [3.193, 4.816, 9.235], [6.977, 8.803, 10.405], [2.187, 1.314, 3.742], [5.721, 3.98, 5.059], [1.121, 8.366, 0.913], [6.888, 6.238, 3.971], [10.047, 1.55, 5.721], [9.162, 9.777, 5.381], [4.077, 1.153, 0.623], [4.097, 7.683, 3.718], [1.407, 8.528, 3.749], [7.198, 1.696, 9.926], [8.284, 8.586, 3.257], [10.102, 10.215, 2.472], [8.788, 4.73, 3.242], [8.856, 10.24, 8.828], [4.448, 6.598, 0.117], [1.223, 6.022, 4.812], [9.456, 1.823, 8.266], [7.635, 0.331, 3.712], [5.659, 3.39, 8.684], [0.457, 10.673, 4.584], [10.4, 7.072, 2.726], [10.353, 2.03, 2.461], [3.646, 1.521, 8.833], [4.878, 3.549, 0.116], [3.432, 10.259, 5.657], [7.079, 6.888, 1.069], [9.951, 7.046, 5.158], [5.574, 10.83, 9.755]]}}, "structure_relaxed_by_dft": {"cubic_cell_side_angstrom": 11.101, "positions_angstrom": {"Al": [[7.732, 9.834, 4.356], [3.216, 10.783, 0.98]], "Ba": [[5.659, 8.745, 2.07], [2.23, 10.451, 7.89], [2.426, 3.353, 1.462], [5.427, 1.789, 2.954], [5.308, 7.082, 5.991]], "Hf": [[5.116, 1.752, 10.135], [0.003, 6.518, 0.827], [2.423, 4.421, 5.518], [7.521, 10.769, 10.274], [5.443, 10.536, 6.236], [2.525, 6.72, 3.402], [0.251, 1.495, 4.088], [10.762, 1.474, 9.83], [10.676, 5.301, 4.041], [10.464, 8.838, 4.074], [2.435, 10.326, 3.989], [5.456, 2.848, 6.636], [10.312, 8.844, 8.871], [2.337, 3.006, 8.607], [8.218, 6.677, 2.603], [11.052, 9.956, 0.721], [1.907, 6.248, 8.218], [7.932, 3.32, 8.898], [7.58, 4.676, 5.086], [7.834, 6.875, 10.308], [5.088, 8.683, 9.548], [9.386, 3.681, 1.365], [8.631, 0.686, 2.046], [9.522, 6.251, 7.052], [10.55, 3.117, 6.927], [2.679, 7.453, 11.042], [5.132, 5.081, 9.989], [9.21, 0.03, 6.912]], "O": [[1.098, 4.398, 7.437], [9.24, 5.68, 0.597], [6.148, 9.367, 4.861], [3.851, 10.471, 2.591], [4.949, 9.231, 7.674], [0.197, 7.265, 7.778], [1.098, 6.317, 10.211], [7.502, 3.212, 6.834], [0.343, 10.445, 9.843], [1.509, 11.04, 1.23], [7.287, 4.894, 10.021], [1.281, 2.547, 10.325], [0.053, 4.645, 2.049], [3.676, 9.323, 0.009], [7.821, 2.528, 1.807], [2.105, 6.187, 1.517], [3.065, 6.024, 6.602], [7.219, 0.073, 6.871], [3.203, 4.747, 3.745], [7.613, 5.995, 6.541], [0.656, 3.385, 4.93], [9.923, 8.199, 10.914], [9.657, 4.551, 5.661], [9.562, 4.482, 8.165], [10.851, 9.974, 7.315], [5.14, 1.281, 5.544], [0.812, 1.811, 7.917], [8.836, 7.412, 8.571], [3.02, 7.796, 9.019], [9.528, 0.32, 0.106], [9.598, 2.989, 10.589], [3.425, 3.198, 6.76], [7.086, 10.922, 1.119], [5.976, 6.85, 9.101], [3.193, 4.813, 9.214], [6.96, 8.777, 10.405], [2.182, 1.318, 3.731], [5.69, 4.003, 5.082], [1.117, 8.346, 0.907], [6.893, 6.224, 3.977], [10.022, 1.543, 5.7], [9.126, 9.756, 5.383], [4.042, 1.159, 0.614], [4.095, 7.683, 3.72], [1.402, 8.501, 3.743], [7.189, 1.682, 9.906], [8.269, 8.578, 3.24], [10.072, 10.212, 2.481], [8.781, 4.706, 3.24], [8.816, 10.2, 8.798], [4.468, 6.652, 0.069], [1.231, 6.002, 4.812], [9.441, 1.81, 8.246], [7.634, 0.348, 3.72], [5.662, 3.39, 8.672], [0.454, 10.649, 4.58], [10.382, 7.062, 2.723], [10.329, 2.035, 2.435], [3.652, 1.517, 8.796], [4.886, 3.545, 0.128], [3.413, 10.247, 5.65], [7.057, 6.859, 1.077], [9.938, 7.032, 5.151], [5.553, 10.799, 9.748]]}}, "run_times": ["melt and quench on the learned potential PET-MAD-S 1.6 (with VASP's single points, to correct its pressure), 6 runs (97 to 102 atoms): 4,126 to 6,761 s each on 4 vCPUs (AMD EPYC, Intel Xeon).", "r²SCAN+rVV10 relaxation in VASP, 6 runs (97 to 102 atoms): 320 to 1,009 s each on 16 vCPUs (AMD EPYC, Intel Xeon).", "r²SCAN response to a field in VASP, 4 runs (97 to 102 atoms): 936 to 2,344 s each on 16 vCPUs (AMD EPYC, Intel Xeon).", "r²SCAN+rVV10 force constants in VASP, 4 runs (97 to 102 atoms): 628 to 1,338 s each on 16 vCPUs (AMD EPYC).", "r²SCAN+rVV10 elastic constants in VASP, 6 runs (97 to 102 atoms): 960 to 1,718 s each on 16 vCPUs (AMD EPYC, Intel Xeon).", "HSE06 levels in VASP, 4 runs (97 to 102 atoms): 270 to 395 s each on 16 vCPUs (AMD EPYC).", "r²SCAN optical spectrum in VASP, 4 runs (97 to 102 atoms): 654 to 1,314 s each on 16 vCPUs (AMD EPYC)."]}